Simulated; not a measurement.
{"molecule": "MoCl(OH)", "what": "The cross section and rate for the ionisation of chloro(hydroxo)molybdenum by electrons, with its polarisability, in the gas", "formula": "HClMoO", "ligands": {"OH": "hydroxo"}, "about": "Each species is calculated as one molecule in vacuum, in its lowest form found. Molecules are chosen to fill series, and some have never been made.", "series": ["The ions of MCl(OH), in the gas", "The ions of Mo(OH)X, in the gas", "The ions of MoClX, in the gas", "The ions of MoOₙCl(OH), in the gas", "The ions of MoClₙ(OH), in the gas", "The ions of MoCl₂₋ₙ(OH)ₙ, in the gas"], "method": {"structure": "The lowest form found of the neutral, a quintet, from starts that the learned potential OrbMol-v2 proposed. It was relaxed in ωB97X-D3(BJ), in PySCF.", "cross_section": "The binary-encounter-Bethe (BEB) model of Kim and Rudd (Phys. Rev. A 50, 3954), a formula with no fitted constant, on the binding and kinetic energies of Hartree–Fock orbitals from PySCF 2.15.1. Those are in def2-TZVP. The level with the largest share (82%) of the orbital that ωB97X-D3(BJ)'s ion lacks is moved to ωB97M-V's vertical ionisation energy, as is any that lies above that, and the others keep Hartree–Fock's energies, which are often too deep. The rates depend strongly on those levels, so they're rougher than the peak. It's the total over all the ions that a collision gives, but leaves out excitation followed by autoionisation. Orbitals of like energies are listed together. Atoms beyond Ne have that basis uncontracted, and SBKJC core potentials, after Huo and Kim (Chem. Phys. Lett. 319, 576). Ionisation from those cores is left out.", "on_G₀W₀'s_levels": "The same sum, on ωB97X-D3(BJ)'s orbitals in that basis, with their binding energies from PySCF's G₀W₀ (density-fitted, by analytic continuation), and with no level moved. Each estimates a band of the photoelectron spectrum, without spin–orbit coupling, though beyond about 20 eV a real band often breaks up into satellites. Levels that DFT puts deeper than 40 eV only keep DFT's energies, and are marked so. A level's make-up is Löwdin's, in the free atoms' orbitals. Each spin has levels of its own, which only roughly stand for the ion's multiplets.", "dipole_and_polarisability": "ωB97M-V without its VV10 term, in PySCF, with all electrons in x2c-TZVPPall and diffuse functions. The polarisability is the electronic part alone, from the dipole in small static fields."}, "checks_against_measurements": ["On 1 measured peak cross section of a transition metal's compound, BEB on Hartree–Fock's levels is off by 0.30 Å² (2.0%), but that is too few to judge. BEB on G₀W₀'s levels is off by 9.7%.", "The rates, and the cross sections away from the peak, aren't checked.", "On 23 measured first photoelectron bands of transition metals' compounds (mostly closed shells), G₀W₀ is off by a mean of 0.25 eV (2.6%) and at most 0.7 eV, which passes the limit of 5% that was set beforehand. Their deeper levels aren't checked.", "On 16 measured polarisabilities (of hydrides, halides, three metallocenes and OsO4), ωB97M-V is off by a mean of 0.31 Å³ (3.6%), which passes the limit of 6% that was set beforehand, as do its trends. It had no case like this one, so this counts as unchecked."], "vertical_ionisation_energy_eV": {"ωB97M-V": 8.28, "PBE0-D3(BJ)": 8.31, "r²SCAN-D4": 8.25, "B2GP-PLYP-D3(BJ)": 8.26, "CCSD(T)": 8.34}, "Hartree–Fock_orbitals_[binding_eV,kinetic_eV,electrons]": [[9.4, 35.8, 1, "moved to the ionisation energy"], [10.2, 48.6, 1], [11.2, 43.0, 1], [11.6, 53.0, 1], [12.1, 22.7, 2], [12.5, 36.5, 1], [13.1, 33.8, 2], [13.3, 36.1, 1], [13.9, 51.5, 2], [14.2, 56.8, 1], [15.1, 51.6, 1], [18.2, 52.9, 2], [28.3, 15.6, 2], [35.1, 74.4, 2], [46.7, 51.4, 1], [48.3, 50.3, 2], [54.3, 49.6, 3], [79.8, 33.1, 1], [84.8, 32.5, 1], [559.1, 794.4, 2]], "BEB_cross_section_Å²": {"10 eV": 0.169, "12 eV": 0.494, "15 eV": 1.74, "20 eV": 4.02, "30 eV": 6.94, "50 eV": 9.25, "70 eV": 9.79, "100 eV": 9.6, "200 eV": 7.74, "500 eV": 4.62, "1000 eV": 2.82}, "its_peak": {"eV": 76, "Å²": 9.81}, "BEB_rate_coefficient_for_Maxwellian_electrons_m³_per_s": {"kT = 2 eV": {"value": 3.3e-16, "with_the_methods'_highest_and_lowest_ionisation_energies": [3.2e-16, 3.3e-16]}, "kT = 3 eV": {"value": 2.4e-15, "with_the_methods'_highest_and_lowest_ionisation_energies": [2.4e-15, 2.4e-15]}, "kT = 5 eV": {"value": 1.5e-14, "with_the_methods'_highest_and_lowest_ionisation_energies": [1.5e-14, 1.5e-14]}, "kT = 10 eV": {"value": 7.2e-14, "with_the_methods'_highest_and_lowest_ionisation_energies": [7.1e-14, 7.2e-14]}}, "on_G₀W₀'s_levels": {"G₀W₀_levels_[binding_eV,kinetic_eV,electrons,make-up]": [[8.4, 42.4, 1, "49% Mo 4d, 25% Mo 5s"], [8.6, 47.6, 1, "61% Mo 4d"], [9.5, 51.8, 2, "86% Mo 4d"], [11.4, 24.5, 2, "90% Cl 3p"], [11.7, 29.2, 1, "77% Cl 3p"], [11.9, 41.5, 1, "49% Cl 3p, 46% O 2p"], [12.0, 29.1, 1, "70% Cl 3p, 22% Mo 4d"], [12.2, 38.8, 1, "51% Cl 3p, 34% O 2p"], [12.6, 55.0, 1, "74% O 2p"], [12.8, 44.1, 1, "48% O 2p, 35% Cl 3p"], [12.9, 50.5, 1, "58% O 2p, 23% Mo 4d"], [13.4, 48.8, 1, "52% O 2p, 25% Mo 4d"], [16.9, 54.9, 2, "68% O 2p"], [24.0, 15.8, 2, "92% Cl 3s"], [30.4, 75.2, 2, "74% O 2s"], [43.8, 50.8, 2, "100% Mo 4p", "DFT's"], [44.8, 49.6, 1, "96% Mo 4p", "DFT's"], [47.1, 49.9, 3, "99% Mo 4p", "DFT's"], [71.5, 33.2, 1, "99% Mo 4s", "DFT's"], [73.9, 33.0, 1, "99% Mo 4s", "DFT's"], [523.1, 793.9, 2, "100% O 1s", "DFT's"]], "BEB_cross_section_Å²": {"10 eV": 0.29, "12 eV": 0.911, "15 eV": 2.68, "20 eV": 5.3, "30 eV": 8.55, "50 eV": 11.0, "70 eV": 11.5, "100 eV": 11.1, "200 eV": 8.87, "500 eV": 5.24, "1000 eV": 3.18}, "its_peak": {"eV": 72, "Å²": 11.5}, "BEB_rate_coefficient_for_Maxwellian_electrons_m³_per_s": {"kT = 2 eV": 5.2e-16, "kT = 3 eV": 3.6e-15, "kT = 5 eV": 2e-14, "kT = 10 eV": 9.1e-14}, "agreement": "Its first level, at 8.37 eV, is 1% above ωB97M-V's vertical ionisation energy without its spin–orbit shift. Its peak is 17% above that on Hartree–Fock's levels, and its rate at kT = 3 eV is 48% above theirs."}, "in_ωB97M-V": {"dipole_moment_D": 2.66, "mean_polarisability_Å³": 9.54}, "atoms_in_ωB97X-D3(BJ)_Å": "Mo 0.000 0.000 0.000; Cl -0.037 0.364 2.256; O 0.188 -1.531 -1.096; H -0.493 -2.193 -1.248", "run_times": ["ωB97X-D3(BJ) relaxations of a neutral species, with its vibrations, and its single points in four functionals and with spin–orbit coupling, and its ions at that structure, its Hartree–Fock orbitals and its dipole in small fields, in PySCF (4 atoms): 824 s on 4 vCPUs (AMD EPYC).", "ωB97X-D3(BJ) single points of a neutral and its cation, with the neutral's Hartree–Fock orbitals and G0W0 levels, in PySCF (4 atoms): 35 s on 4 vCPUs (AMD EPYC)."]}